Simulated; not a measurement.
{"formula": "Na3RhH6", "space_group": "Pnma", "property": "elastic stiffness", "method": {"name": "r²SCAN, from the stresses under strains of about 1% with the atoms relaxed, at 0 K", "program": "dft", "known_error": "In our tests of r²SCAN on semiconductors and insulators without moments, the bulk modulus was typically 6% from the measured one (167 crystals), and the shear modulus 4%, mostly too high (57)."}, "notes": ["The constants are the independent ones, in Voigt's notation, with x along a and y in the plane of a and b.", "The first three moduli are a polycrystal's, as Hill's means of Reuss's and Voigt's bounds, and they give the sound speeds and the Debye temperature. The hydrostatic bulk modulus is a single crystal's, in the limit of zero pressure. The minimum conductivity is Cahill's estimate of what vibrations alone would carry in the same solid fully disordered, at high temperature, and isn't the crystal's.", "An elastically stable crystal can still have unstable vibrations.", "The remaining notes are on the crystal's structure and ground state.", "The gap in r²SCAN is typically 20 to 30% too narrow, by our tests."], "values": {"bulk_modulus_GPa": 30.5, "shear_modulus_GPa": 18.6, "young_modulus_GPa": 46.3, "poisson_ratio": 0.25, "elastically_stable": true, "elastic_constants_GPa": {"C11": 58.6, "C12": 5.8, "C13": 21.5, "C22": 65.9, "C23": 18.1, "C33": 60.1, "C44": 20.7, "C55": 16.8, "C66": 12.5}, "density_g_per_cm3": 2.58, "hydrostatic_bulk_modulus_GPa": 30.3, "bulk_modulus_bounds_GPa": [30.3, 30.6], "shear_modulus_bounds_GPa": [17.9, 19.3], "universal_anisotropy_index": 0.4, "bulk_over_shear_modulus": 1.64, "young_moduli_along_x_y_z_GPa": [50.9, 60.4, 48.3], "linear_compressibilities_along_x_y_z_per_TPa": [12.8, 11.7, 8.55], "longitudinal_sound_speed_km_per_s": 4.63, "transverse_sound_speed_km_per_s": 2.69, "mean_sound_speed_km_per_s": 2.98, "debye_temperature_K": 393, "minimum_lattice_thermal_conductivity_W_per_m_K": 1.1}, "structure": {"cell": {"a": 9.262, "b": 5.199, "c": 9.531}, "sites": [["Na", "4c", 0.0448, 0.25, 0.1272], ["Na", "4c", 0.2183, 0.25, 0.7505], ["Na", "4c", 0.397, 0.25, 0.0326], ["Rh", "4c", 0.2215, 0.25, 0.3996], ["H", "4c", 0.1263, 0.25, 0.545], ["H", "4c", 0.3118, 0.25, 0.25], ["H", "8d", 0.1093, 0.0308, 0.3372], ["H", "8d", 0.1694, 0.5225, 0.9635]], "relaxed_in": "r²SCAN", "starting_structure": "a calculated one from the Materials Project"}, "ground_state": {"method": "r²SCAN", "program": "dft", "energy_above_hull_meV_per_atom": 0, "magnetic_order": "none"}, "run_times": {"this_property": ["r²SCAN relaxation in a fixed cell for the elastic constants, 7 runs (40 atoms, 54 k-points): from 12 s (2 steps) to 23 s (4 steps) on 16 vCPUs (AMD EPYC), summing to 2.2 min."]}}